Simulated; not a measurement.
{"film": "organosilicate glass (SiCOH) with one methyl group to each Si", "guest": "Pd", "method": "Plane-wave PAW DFT in our DFT code, at Γ, in fixed periodic cells with one added atom of the guest. Many starts were proposed by a learned potential, and r²SCAN found every structure here, with a cutoff of 330 eV, coarse grids and a held total spin. Energies are single points at those structures, with a free spin and the program's search for lower electronic states, in r²SCAN, r²SCAN+rVV10 and PBEsol at 570 eV, and in HSE06 and DD-PBE0 at 510 eV. (The cutoffs are smooth, and the program's warnings quote their upper ends, 10% higher.) Another method may prefer another site, spin or path than r²SCAN's. DD-PBE0 is PBE0 with 1/ε∞ of exact exchange, here 0.47. A full shell with a wide gap was tested for a magnetic state only in r²SCAN. There is no spin–orbit coupling, and no thermal or zero-point term. A cell's highest filled and lowest empty Kohn–Sham levels are given where they lie at the guest, shifted for its images, which can put them outside the gap.", "cells": "The film is modelled by 5 periodic cells, with no surface, which were chosen from 12 for a low energy and a wide gap. Each was built from chosen groups, with no dangling bond, by Wooten, Winer and Weaire's bond switching on our own rough springs, at a chosen 1.3 g/cm³, so its chemistry is assumed, and a deposited film has more defects. The learned potential PET-MAD-S 1.6 then relaxed each, with or without a brief anneal, and kept whichever of 70 or more local disturbances lowered it, and r²SCAN+rVV10 relaxed it to zero stress. This record uses 3 of them.", "check_against_measurements": "We found no measured energy of solution or charge level to check these against. Ten ions' bonds in silica, two silicate glasses and As₂Se₃ were a mean of 3.7% from those in X-ray absorption, and mostly too long, which missed our mark of 3%. The measured ions have compensating charges nearby, which these lack, and six are in a glass of another composition.", "known_errors": "Cells scatter by a median 0.14 eV, and in 10 trials another seed's first search moved the stablest energy by a mean of 0.15 eV (each about 6% of a typical one), and at worst by 0.65 eV. In cells four times as large, 9 energies at charge +1 moved by a mean of 0.02 eV (about 1%), 16 at +2 by 0.10 eV (2%), and 10 at higher charges by 0.25 eV (5%), and at worst by 0.53 eV. About a tenth of charged sites have a potential that is centred away from the guest, and can be further off. VASP's r²SCAN, at the same structures, differed from 21 energies of solution by a mean of 0.04 eV (1.5%). A search twice as hard found a site over 0.1 eV lower for 16 of 81 charges, and ended that much higher for 3. Real films have rarer and deeper sites, and other defects, than a few small cells do, and their density may differ.", "film_alone": {"atoms_in_a_cell": {"Si": 22, "C": 22, "O": 33, "H": 66}, "density_g_per_cm3": 1.5, "r²SCAN_permittivity_at_Γ_as_a_median_of_three_cells": {"static": 3.07, "optical": 2.14}, "gap_at_Γ_eV": {"r²SCAN": 6.06, "r²SCAN+rVV10": 5.91, "PBEsol": 5.47, "HSE06": 6.88, "DD-PBE0": 9.55}}, "definitions": "An energy of solution is that of moving one atom from its own crystal (fcc Pd, relaxed in each semilocal method on a dense mesh), or from the vacuum, to the lowest site found in a cell. Any electrons go to or from the middle of that method's gap. A real contact sets another Fermi level, and each eV higher adds the charge × 1 eV, so a negative energy needn't mean that the metal dissolves. A charge is the whole cell's, and needn't be the guest's oxidation state. Its images are corrected by Kumagai and Oba's scheme. Charges from −1 to +2 were tried. A learned potential relaxed over 100 starts in a cell, in its voids and its bonds, and at each charge r²SCAN relaxed the lowest few and some others. In cell 3 r²SCAN also started from low sites found there for Pt. The guest replaces no atom, so a slow reaction with the film could end lower. A charge has values only if r²SCAN leaves no loose electron, hole or spin in the film in at least half of the cells, though the film's own bonds may take up or give a pair of electrons. A level under 0 or over the gap lies in a band. Two of the film's atoms count as bonded up to 0.33 Å over their covalent radii's sum, unless both are Si, Ge, B or P and they share two or more N, O or C neighbours. A bond is listed as broken or made only if their distance also changes by over 0.5 Å, and a metal's contacts with metals, Si or Ge aren't listed.", "stablest_charge_at_mid-gap": {"r²SCAN": "0", "r²SCAN+rVV10": "0", "PBEsol": "0", "HSE06": "0", "DD-PBE0": "+1"}, "its_mean_energy_of_solution_eV": {"from_its_crystal": {"r²SCAN": 2.16, "r²SCAN+rVV10": 2.19, "PBEsol": 2.24}, "from_the_free_atom": {"r²SCAN": -1.94, "r²SCAN+rVV10": -2.25, "PBEsol": -2.21, "HSE06": -1.0, "DD-PBE0": -0.75}}, "references'_moments_μB": {"an_atom_of_its_crystal": {"r²SCAN": 0.4, "r²SCAN+rVV10": 0.4, "PBEsol": 0.2}}, "mean_charge_levels_over_the_valence_edge_eV": {"r²SCAN": {"+2/+1": -0.04, "+1/0": 1.9, "0/−1": 5.42}, "r²SCAN+rVV10": {"+2/+1": -0.02, "+1/0": 1.91, "0/−1": 5.43}, "PBEsol": {"+2/+1": 0.23, "+1/0": 1.29, "0/−1": 5.09}, "HSE06": {"+2/+1": 0.49, "+1/0": 2.77, "0/−1": 6.03}, "DD-PBE0": {"+2/+1": 1.69, "+1/0": 4.96, "0/−1": 7.73}}, "methods_agree_on": {"the_stablest_charge": false, "the_sign_from_its_crystal": true, "the_sign_from_the_free_atom": true}, "by_charge": {"−1": {"mean_from_its_crystal_eV": {"r²SCAN": 4.55, "r²SCAN+rVV10": 4.67, "PBEsol": 4.6}, "mean_from_the_free_atom_eV": {"r²SCAN": 0.46, "r²SCAN+rVV10": 0.22, "PBEsol": 0.15, "HSE06": 1.59, "DD-PBE0": 2.4}, "r²SCAN_lowest_sites": {"cell 1": {"from_its_crystal_eV": 4.53, "charge_correction_in_that_eV": 0.54, "film's_bonds_changed": {"broken": {"Si–C": 1}}, "neighbours_Å": "C 2.10, Si 2.23", "guest's_Bader_charge_e": -0.48, "cell's_moment_μB": 1.0, "guest's_Hirshfeld_moment_μB": 0.47, "highest_filled_level": {"over_the_film's_valence_edge_eV": 5.28, "share_on_the_guest": 0.41}, "lowest_empty_level": {"over_the_film's_valence_edge_eV": 6.4, "share_on_the_guest": 0.42}, "atoms_within_3.6_Å_of_the_guest_xyz": "C -0.40 -1.99 0.51; Si -0.48 0.54 -2.11; H -0.29 -2.07 1.61; H 0.34 -2.65 0.05; H -1.40 -2.31 0.21; H 1.95 -1.78 -1.40; H 2.74 0.61 -1.36; O 1.70 2.68 0.75; O -0.21 -0.73 -3.17; O 2.88 -0.99 1.29; O -2.08 0.91 -2.48; H -0.90 2.23 2.36; O 1.80 0.90 2.75; O 0.29 1.79 -2.94"}, "cell 2": {"charge_correction_in_that_eV": 0.54, "film's_bonds_changed": {"broken": {"Si–C": 1}}, "neighbours_Å": "C 2.09, Si 2.26, H 2.28", "guest's_Bader_charge_e": -0.4, "cell's_moment_μB": 1.0, "guest's_Hirshfeld_moment_μB": 0.49, "highest_filled_level": {"over_the_film's_valence_edge_eV": 4.87, "share_on_the_guest": 0.42}, "lowest_empty_level": {"over_the_film's_valence_edge_eV": 6.07, "share_on_the_guest": 0.44}}, "cell 3": {"from_its_crystal_eV": 4.57, "charge_correction_in_that_eV": 0.56, "film's_bonds_changed": {"broken": {"Si–C": 1}}, "neighbours_Å": "C 2.09, Si 2.27", "guest's_Bader_charge_e": -0.44, "cell's_moment_μB": 1.0, "guest's_Hirshfeld_moment_μB": 0.48, "highest_filled_level": {"over_the_film's_valence_edge_eV": 4.81, "share_on_the_guest": 0.4}, "lowest_empty_level": {"over_the_film's_valence_edge_eV": 6.03, "share_on_the_guest": 0.43}}}}, "0": {"mean_from_its_crystal_eV": {"r²SCAN": 2.16, "r²SCAN+rVV10": 2.19, "PBEsol": 2.24}, "mean_from_the_free_atom_eV": {"r²SCAN": -1.94, "r²SCAN+rVV10": -2.25, "PBEsol": -2.21, "HSE06": -1.0, "DD-PBE0": -0.56}, "r²SCAN_lowest_sites": {"cell 1": {"from_its_crystal_eV": 2.14, "film's_bonds_changed": {"broken": {"Si–C": 1}}, "neighbours_Å": "C 2.00, Si 2.24, O 2.37", "guest's_Bader_charge_e": -0.32, "cell's_moment_μB": 0, "highest_filled_level": {"over_the_film's_valence_edge_eV": 2.04, "share_on_the_guest": 0.72}, "lowest_empty_level": {"over_the_film's_valence_edge_eV": 5.51, "share_on_the_guest": 0.34}, "atoms_within_3.6_Å_of_the_guest_xyz": "C -0.95 -1.76 0.11; Si -0.87 0.04 -2.07; O 1.22 1.95 0.58; H -0.86 -1.93 1.19; H -0.42 -2.55 -0.43; H -2.00 -1.79 -0.17; H 2.43 0.14 -1.62; O 1.27 0.38 2.67; O 2.29 -1.49 1.19; Si 1.07 1.94 2.22; O -0.14 1.26 -2.90; H 1.56 -2.28 -1.60; H -1.36 1.88 2.23; O -0.62 -1.31 -2.98; O -2.47 0.36 -2.23; Si 2.32 2.35 -0.61; C 3.16 0.82 -1.17; H -1.47 3.08 -0.72"}, "cell 2": {"film's_bonds_changed": {"broken": {"Si–C": 1}}, "neighbours_Å": "C 2.01, Si 2.25, O 2.32", "guest's_Bader_charge_e": -0.35, "cell's_moment_μB": 0, "highest_filled_level": {"over_the_film's_valence_edge_eV": 1.98, "share_on_the_guest": 0.71}, "lowest_empty_level": {"over_the_film's_valence_edge_eV": 5.58, "share_on_the_guest": 0.32}, "atoms_within_3.6_Å_of_the_guest_xyz": "C -0.04 1.50 -1.34; Si 1.40 -0.82 -1.56; O -0.36 -1.27 1.90; H -0.96 2.02 -1.06; H 0.81 2.17 -1.18; H -1.10 1.55 1.78; H -0.11 1.26 -2.40; H -2.45 0.85 0.85; C -2.02 0.97 1.85; O 2.08 -2.19 -0.91; Si -1.71 -0.66 2.65; O 0.63 -1.37 -2.91; H -2.78 0.55 -1.78; H 1.42 2.31 1.97; Si 0.67 -2.48 2.31; C 2.83 0.25 -2.06"}, "cell 3": {"from_its_crystal_eV": 2.2, "film's_bonds_changed": {"broken": {"Si–C": 1}}, "neighbours_Å": "C 2.02, Si 2.23, O 2.50, O 2.52", "guest's_Bader_charge_e": -0.33, "cell's_moment_μB": 0, "highest_filled_level": {"over_the_film's_valence_edge_eV": 2.07, "share_on_the_guest": 0.72}, "lowest_empty_level": {"over_the_film's_valence_edge_eV": 5.72, "share_on_the_guest": 0.27}, "atoms_within_3.6_Å_of_the_guest_xyz": "C -0.99 -0.30 -1.74; Si 0.54 1.90 -1.03; H -1.75 -1.01 -1.43; O 1.11 0.17 2.23; O -1.06 -2.11 0.89; H -0.30 -0.75 -2.46; H -1.48 0.55 -2.20; H 1.56 -2.59 -0.65; H 3.13 -0.47 0.03; O 1.98 2.44 -0.44; O -1.38 -0.41 2.84; H -3.20 0.17 0.38; O -0.51 3.12 -0.75; Si -2.20 -1.48 1.91; O 0.79 1.95 -2.65; H 2.67 -0.37 -2.07; Si 0.15 -0.49 3.41; H 0.28 -3.03 -1.76; C 0.80 -3.35 -0.86; Si 2.74 0.49 2.25"}}}, "+1": {"mean_from_its_crystal_eV": {"r²SCAN": 3.29, "r²SCAN+rVV10": 3.24, "PBEsol": 3.68}, "mean_from_the_free_atom_eV": {"r²SCAN": -0.81, "r²SCAN+rVV10": -1.2, "PBEsol": -0.76, "HSE06": -0.33, "DD-PBE0": -0.75}, "r²SCAN_lowest_sites": {"cell 1": {"from_its_crystal_eV": 3.02, "charge_correction_in_that_eV": 0.51, "film's_bonds_changed": "none", "neighbours_Å": "O 2.26, O 2.27, O 2.27, O 2.32", "guest's_Bader_charge_e": 0.65, "cell's_moment_μB": 1.0, "guest's_Hirshfeld_moment_μB": 0.81, "highest_filled_level": {"over_the_film's_valence_edge_eV": 0.45, "share_on_the_guest": 0.9}, "lowest_empty_level": {"over_the_film's_valence_edge_eV": 2.34, "share_on_the_guest": 0.78}, "atoms_within_3.6_Å_of_the_guest_xyz": "O 1.87 0.01 -1.27; O -1.40 0.20 -1.77; O -1.57 -0.39 1.60; O 0.88 0.10 2.15; Si -0.61 0.12 2.85; Si 3.01 -0.76 -0.33; O 0.47 1.88 -2.48; Si -2.30 -1.18 -1.84; O 2.37 -2.15 0.19; Si -1.14 1.64 -2.54; Si 1.98 1.39 -2.20; O -1.58 2.75 0.91; O -2.99 -1.36 -0.39; Si -2.74 -1.49 1.21; O 3.24 0.18 0.98; O -1.25 -2.37 -2.08; Si 2.50 0.38 2.41; O 0.18 -3.52 0.57"}, "cell 3": {"from_its_crystal_eV": 3.32, "charge_correction_in_that_eV": 0.49, "film's_bonds_changed": "none", "neighbours_Å": "O 2.21, O 2.25, O 2.27, O 2.33", "guest's_Bader_charge_e": 0.63, "cell's_moment_μB": 1.0, "guest's_Hirshfeld_moment_μB": 0.8, "highest_filled_level": {"over_the_film's_valence_edge_eV": 0.28, "share_on_the_guest": 0.9}, "lowest_empty_level": {"over_the_film's_valence_edge_eV": 2.26, "share_on_the_guest": 0.77}}}}, "+2": {"mean_from_its_crystal_eV": {"r²SCAN": 6.35, "r²SCAN+rVV10": 6.21, "PBEsol": 6.19}, "mean_from_the_free_atom_eV": {"r²SCAN": 2.26, "r²SCAN+rVV10": 1.77, "PBEsol": 1.74, "HSE06": 2.62, "DD-PBE0": 2.34}, "r²SCAN_lowest_sites": {"cell 1": {"from_its_crystal_eV": 6.26, "charge_correction_in_that_eV": 2.06, "film's_bonds_changed": "none", "neighbours_Å": "O 2.06, O 2.07, O 2.08, O 2.08", "guest's_Bader_charge_e": 1.0, "cell's_moment_μB": 0, "lowest_empty_level": {"over_the_film's_valence_edge_eV": -0.57, "share_on_the_guest": 0.59}, "atoms_within_3.6_Å_of_the_guest_xyz": "O -1.47 -0.31 1.40; O 1.69 0.06 -1.19; O 0.92 0.12 1.86; O -1.25 0.15 -1.66; Si -0.53 0.12 2.74; Si 2.94 -0.83 -0.44; O 0.42 2.01 -2.36; Si -2.23 -1.22 -1.86; O 2.29 -2.18 0.12; Si -1.16 1.66 -2.45; Si 1.92 1.45 -2.16; Si -2.70 -1.47 1.16; O -2.98 -1.40 -0.44; O -1.64 2.74 0.98; O -1.19 -2.40 -2.12; Si 2.57 0.37 2.25; O 3.34 0.09 0.85"}, "cell 2": {"charge_correction_in_that_eV": 1.73, "film's_bonds_changed": {"broken": {"Si–C": 1}, "made": {"Si–O": 1}}, "neighbours_Å": "H 1.76, C 1.98, O 2.19, O 2.36", "guest's_Bader_charge_e": 0.55, "cell's_moment_μB": 0, "highest_filled_level": {"over_the_film's_valence_edge_eV": -1.35, "share_on_the_guest": 0.78}, "lowest_empty_level": {"over_the_film's_valence_edge_eV": 1.57, "share_on_the_guest": 0.44}}, "cell 3": {"from_its_crystal_eV": 6.57, "charge_correction_in_that_eV": 2.01, "film's_bonds_changed": "none", "neighbours_Å": "O 2.01, O 2.03, O 2.09, O 2.09", "guest's_Bader_charge_e": 0.98, "cell's_moment_μB": 0, "lowest_empty_level": {"over_the_film's_valence_edge_eV": -0.56, "share_on_the_guest": 0.58}, "atoms_within_3.6_Å_of_the_guest_xyz": "O 1.71 0.33 1.00; O 0.61 -1.36 -1.38; O -1.56 -0.27 -1.35; O -0.46 1.24 1.62; Si -0.90 -1.61 -2.11; Si 1.13 1.43 2.15; H -1.78 2.48 -0.10; Si 3.11 0.31 0.01; O -2.77 0.16 1.48; H 2.23 1.25 -2.07; Si 2.08 -2.26 -1.27; Si -1.92 1.08 2.50; O 3.10 -1.20 -0.58; Si -2.85 0.82 -1.61; C -2.27 2.48 -1.07; C 2.92 1.58 -1.29"}}}}, "run_times": ["the guest's starting places, by geometry alone, 3 runs: 14 to 17 s each on 4 vCPUs (AMD EPYC 9755).", "relaxations with a learned potential, and not DFT, 24 runs (144 atoms): 7 to 31 s each on one shared H100.", "relaxations at each charge, in r²SCAN at the searches' cutoff, in our DFT code, 3 runs (144 atoms): 137 to 173 s each on one H100.", "single points in r²SCAN, then r²SCAN+rVV10, then PBEsol, with the search for lower states, in our DFT code, 15 runs (143 to 144 atoms): 48 to 326 s each on 8 vCPUs (AMD EPYC, AMD EPYC 9755, Intel Xeon).", "single points in HSE06, then DD-PBE0, with the search for lower states, in our DFT code, 3 runs (143 atoms): 13 to 17 s each on one H200.", "relaxations of the film with the guest taken out, in r²SCAN at the searches' cutoff, in our DFT code, 3 runs (143 atoms): 302 to 507 s each on 4 vCPUs (AMD EPYC 9755).", "single points in HSE06, then DD-PBE0, with the search for lower states, in our DFT code, 12 runs (144 atoms): 28 to 54 s each on one H100.", "relaxations at each charge, in r²SCAN at the searches' cutoff, in our DFT code, 4 runs (144 atoms): 66 to 363 s each on 4 vCPUs (AMD EPYC 9755).", "the free atom in r²SCAN, in our DFT code (1 atoms): 465 s on 8 vCPUs (AMD EPYC).", "the free atom in r²SCAN+rVV10, in our DFT code (1 atoms): 400 s on 8 vCPUs (AMD EPYC).", "the free atom in PBEsol, in our DFT code (1 atoms): 123 s on 8 vCPUs (AMD EPYC).", "the free atom in HSE06, in our DFT code (1 atoms): 120 s on 8 vCPUs (AMD EPYC).", "the free atom in DD-PBE0, in our DFT code (1 atoms): 153 s on 8 vCPUs (AMD EPYC 9755).", "the guest's own crystal, relaxed in r²SCAN, in our DFT code (1 atoms): 10 s on 8 vCPUs (AMD EPYC).", "the guest's own crystal, relaxed in r²SCAN+rVV10, in our DFT code (1 atoms): 13 s on 8 vCPUs (AMD EPYC).", "the guest's own crystal, relaxed in PBEsol, in our DFT code (1 atoms): 11 s on 8 vCPUs (AMD EPYC)."]}